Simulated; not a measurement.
{"formula": "La2NiPdSb2", "space_group": "P-6m2", "property": "Mössbauer parameters", "of": {"nucleus": "121Sb"}, "method": {"name": "r²SCAN", "program": "dft", "known_error": "In our tests its isomer shifts missed 16 measured ones by 0.5 mm/s on average, and its quadrupole couplings missed 83 measured ones of various elements, three of them Sb's, by 10% in the median."}, "notes": ["The parameters are for atoms at rest. Velocities are for the γ ray of 37.13 keV. The coupling is eQVzz, for the ground level's tabulated quadrupole moment Q of −543 mb (Stone, IAEA, INDC(NDS)-0833, 2021). A site's number counts its element's sites in the structure's order.", "The isomer shift is against InSb, from the density at the nucleus by a straight line that is fitted to the measured shifts of 16 sites. In our tests that line put InSb itself at +0.47 mm/s, and not at zero. How well it ranks similar crystals hasn't been tested.", "Spin–orbit coupling is left out, which can move the gradients at and beside Sb. In our tests it moved some heavy elements' by next to nothing, and Bi's in Bi₂Se₃ by over half."], "structure": {"cell": {"a": 4.53, "c": 8.361}, "sites": [["La", "2g", 0, 0, 0.2476], ["Ni", "1c", "1/3", "2/3", 0], ["Pd", "1f", "2/3", "1/3", 0.5], ["Sb", "1d", "1/3", "2/3", 0.5], ["Sb", "1e", "2/3", "1/3", 0]], "relaxed_in": "r²SCAN", "starting_structure": "a calculated one from the Open Quantum Materials Database"}, "values": {"sites": {"Sb1": {"isomer_shift_mm_per_s": 2.06, "quadrupole_coupling_mm_per_s": 2.61, "Vzz_1e21_V_per_m2": -5.96, "asymmetry": 0, "Vzz_axis": "along c"}, "Sb2": {"isomer_shift_mm_per_s": 2.07, "quadrupole_coupling_mm_per_s": 4.0, "Vzz_1e21_V_per_m2": -9.13, "asymmetry": 0, "Vzz_axis": "along c"}}, "mean_isomer_shift_mm_per_s": 2.07}, "ground_state": {"method": "r²SCAN", "program": "dft", "energy_above_hull_meV_per_atom": 46, "magnetic_order": "none"}, "notes_on_the_results": {"notes": ["By Löwdin's projections, Sb1's valence shell holds 1.48 s and 3.83 p electrons, of which the p orbital along the axis of Vzz holds 1.35 electrons, and the two across it 1.24 each on average; Sb2's valence shell holds 1.52 s and 3.91 p electrons, of which the p orbital along the axis of Vzz holds 1.37 electrons, and the two across it 1.27 each on average. These counts move charge from anions to cations, so they compare only between sites with like neighbours, and to about 0.03 electron. In our tests an imbalance of under 0.2 electron followed the gradient poorly. In a few test crystals an s electron was worth about −19 mm/s of shift, and a p electron +1."]}, "run_times": {"this_property": ["r²SCAN single point with electric field gradients (6 atoms, 3,240 k-points): 24 s on 16 vCPUs (AMD EPYC).", "r²SCAN single point with electric field gradients (6 atoms, 1,568 k-points): 37 s on 4 vCPUs (AMD EPYC).", "r²SCAN single point (6 atoms, 726 k-points): 32 s on 4 vCPUs (AMD EPYC).", "Together these used 11 vCPU-minutes."]}}